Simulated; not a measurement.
{"formula": "Ti2FeNiPt2Ga2", "space_group": "P-4m2", "property": "relaxed structure and formation energy", "method": {"name": "r²SCAN", "program": "dft", "known_error": "On magnetic metals in our tests, it missed measured formation enthalpies by 0.08 eV per atom and volumes by 2% on average. Its competing phases and elements may have used any of our builds. Put on one zero, their energies agreed within 0.13 meV per atom in nine of ten, but about one magnetic run in fifty ended in another state."}, "notes": ["A learned potential took the relaxation's first steps, and DFT finished it. No distortion of lower symmetry was looked for, except any that an order of spins or orbitals brings, so the crystal may be unstable against one.", "The values with spin–orbit coupling rest on a further run, with no atom moved and the spins started along c. All the others leave it out.", "The hull is built from a list of measured and predicted phases of these elements, in the same method. Most of those were relaxed by a learned potential and then loosely by DFT, which in a few left the potential's cell as it was.", "In our tests the cohesive energies of 22 transition metals missed by 0.4 eV per atom on average, and a compound carries its elements' errors in proportion.", "The states at the Fermi level are averaged over about 0.1 eV.", "A label such as Pt1 counts that element's sites, in the structure's order.", "Our list of phases has no other structure of this formula, so none was compared.", "r²SCAN puts the magnetic metals Cr, Fe and Co too low in energy beside many of their compounds, so one that has been made can seem unstable, most of all where that element is among its competing phases. In our tests, the formation energies of CoSb, Co₂P, Zr₂Co, HfCo₂, FeGe, FeSi and Cr₃Si lay about 0.1 to 0.2 eV per atom above measured ones, but those of Pt's alloys with Cr or Fe (CrPt₃, FePt, FePt₃ and Fe₃Pt) lay about as far below.", "r²SCAN can give a metal moments that are too large, or that the real one lacks, and can choose the wrong order."], "values": {"formation_energy_eV_per_atom": -0.672, "energy_above_hull_meV_per_atom": 43, "cohesive_energy_eV_per_atom": 5.14, "band_gap_eV": 0.0, "states_at_fermi_level_per_eV_per_atom": 0.48, "unenhanced_sommerfeld_coefficient_mJ_per_K2_per_mol_of_atoms": 1.14, "density_g_per_cm3": 11.0, "volume_Å3_per_atom": 13.97, "magnetic_order": "antiferromagnetic", "kind_of_order_is_decided_in_this_method": true, "net_moment_μB_per_formula_unit": 0.0, "formation_energy_with_spin_orbit_eV_per_atom": -0.666, "band_gap_with_spin_orbit_eV": 0.0, "states_at_fermi_level_with_spin_orbit_per_eV_per_atom": 0.48, "dimensions_of_bonding": 3, "is_polar": false, "nearest_neighbours_Å": {"Fe–Ga": 2.63, "Ni–Ga": 2.63, "Pt–Ga": 2.63, "Ti–Ni": 2.63, "Ti–Pt": 2.63}, "neighbours": {"Ti": "2 Ni at 2.63 Å, 4 Pt at 2.63 Å, 2 Fe at 2.63 Å and 6 Ga (4 at 3.03, 1 at 3.04 and 1 at 3.05 Å)", "Fe": "4 Ga at 2.63 Å, 4 Ti at 2.63 Å and 6 Pt (4 at 3.03 and 2 at 3.04 Å)", "Ni": "4 Ti at 2.63 Å, 4 Ga at 2.63 Å and 6 Pt (4 at 3.03 and 2 at 3.04 Å)", "Pt1": "4 Ga at 2.63 Å, 4 Ti at 2.63 Å, 4 Fe at 3.03 Å and 2 Ni at 3.04 Å", "Pt2": "4 Ti at 2.63 Å, 4 Ga at 2.63 Å, 4 Ni at 3.03 Å and 2 Fe at 3.04 Å", "Ga": "2 Ni at 2.63 Å, 4 Pt at 2.63 Å, 2 Fe at 2.63 Å and 6 Ti (4 at 3.03, 1 at 3.04 and 1 at 3.05 Å)"}, "lowest_mixture_of_other_formulas": [{"formula": "TiPtGa", "space_group": "P-62c", "share_of_atoms": 0.655, "formation_energy_eV_per_atom": -0.909, "structure_is_by_analogy": true}, {"formula": "Fe8Ni", "space_group": "I4/mmm", "share_of_atoms": 0.141, "formation_energy_eV_per_atom": -0.044, "structure_is_from": "Alexandria"}, {"formula": "TiNi2Pt", "space_group": "Cmcm", "share_of_atoms": 0.127, "formation_energy_eV_per_atom": -0.666, "structure_is_by_analogy": true}, {"formula": "Ni13Ga9", "space_group": "C2/m", "share_of_atoms": 0.078, "formation_energy_eV_per_atom": -0.376, "structure_is_from": "the Materials Project"}], "energy_above_that_mixture_meV_per_atom": 43}, "structure": {"cell": {"a": 4.284, "c": 6.088}, "sites": [["Ti", "2g", 0, 0.5, 0.2504], ["Fe", "1a", 0, 0, 0], ["Ni", "1c", 0.5, 0.5, 0.5], ["Pt", "1b", 0.5, 0.5, 0], ["Pt", "1d", 0, 0, 0.5], ["Ga", "2g", 0, 0.5, 0.7498]], "relaxed_in": "r²SCAN", "before_relaxation": {"source": "a calculated one from the Open Quantum Materials Database", "space_group": "P-4m2", "cell": {"a": 4.309, "c": 6.098}, "sites": [["Ti", "2g", 0, 0.5, 0.2492], ["Fe", "1a", 0, 0, 0], ["Ni", "1c", 0.5, 0.5, 0.5], ["Pt", "1b", 0.5, 0.5, 0], ["Pt", "1d", 0, 0, 0.5], ["Ga", "2g", 0, 0.5, 0.75]]}}, "notes_on_the_results": {"notes": ["The formation energy is relative to ω-Ti (lower in r²SCAN than its usual form), ferromagnetic bcc Fe, ferromagnetic fcc Ni, fcc Pt and α-Ga."]}, "run_times": {"relaxation_and_ground_state": ["The learned potential PET-OMat, first guess at the structure, which DFT may not use (8 atoms): 8 s on 4 vCPUs (Intel Xeon).", "r²SCAN single point, 10 runs: from 11 s (8 atoms, 392 k-points, light settings) to 40 s (8 atoms, 768 k-points, spin-polarised) on 4 vCPUs, summing to 4.1 min.", "r²SCAN single point, 6 runs (16 atoms, spin-polarised): from 16 s (200 k-points, light settings) to 35 s (392 k-points) on 16 vCPUs, summing to 2.4 min.", "r²SCAN relaxation, 2 runs (spin-polarised): 16 s (8 atoms, 360 k-points, 6 steps) and 36 s (16 atoms, 392 k-points, 5 steps) on 16 vCPUs.", "r²SCAN single point, 3 runs (8 atoms, spin-polarised, light settings): from 81 s (384 k-points) to 2.0 min (392 k-points) on 4 vCPUs, summing to 4.9 min.", "r²SCAN single point with band energies (16 atoms, 392 k-points, bands at 113 k-points, spin-polarised): 60 s on 16 vCPUs (AMD EPYC).", "r²SCAN single point with density of states (16 atoms, 5×5×5 k-mesh, 10×10×10 k-mesh for the density of states, spin-polarised): 33 s on 16 vCPUs (AMD EPYC).", "r²SCAN+SOC single point with density of states (16 atoms, 5×5×5 k-mesh, 10×10×10 k-mesh for the density of states): 65 s on 16 vCPUs (AMD EPYC).", "Together these used 2.2 vCPU-hours."]}}